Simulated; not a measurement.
{"formula": "Cs3Ca2I2Cl5", "space_group": "I4/mmm", "property": "refractive index and optical absorption", "method": {"name": "r²SCAN+rVV10 by independent particles, moved to HSE06's gap, without excitons, local fields, phonons or spin–orbit coupling", "program": "dft", "known_error": "In our tests on 54 crystals with direct gaps over 1.2 eV, it missed the refractive index measured below the gap by 3% on average, while Abbe numbers were about a quarter too high, and absorption near the edge was often only half the measured."}, "notes": ["If p, d or f levels of I form a band edge, spin–orbit coupling mixes them, which can brighten a weak or forbidden transition, though not one that parity forbids.", "The onsets rest on HSE06's gap, which is too narrow in such halides, and leave out excitons, which lower a real edge and so take back part of that error. In our tests on five, that gap lay from 1.5 eV under the measured edge of absorption to 0.3 above it.", "The remaining notes are on the crystal's structure and ground state.", "The gap of a halide in r²SCAN+rVV10 is typically 25 to 35% too narrow, by our tests.", "With spin–orbit coupling a gap in r²SCAN+rVV10 is usually too narrow, so it needn't be nearer the real one than the gap without."], "caution": "Some of these results are doubtful; see the notes after them.", "structure": {"cell": {"a": 5.405, "c": 29.457}, "sites": [["Cs", "2a", 0, 0, 0], ["Cs", "4e", 0, 0, 0.1733], ["Ca", "4e", 0, 0, 0.4087], ["I", "4e", 0, 0, 0.3031], ["Cl", "2b", 0, 0, 0.5], ["Cl", "8g", 0, 0.5, 0.0887]], "relaxed_in": "r²SCAN+rVV10", "starting_structure": "a calculated one from the Alexandria database"}, "values": {"refractive_index_at_long_wavelengths": 1.72, "electronic_permittivity": 2.96, "refractive_index_at_589_nm": 1.75, "refractive_index_at_589_nm_by_polarisation": {"across c": 1.74, "along c": 1.76}, "birefringence_at_long_wavelengths": 0.016, "birefringence_at_589_nm": 0.019, "abbe_number": 36, "onset_of_direct_absorption_at_1_per_μm_eV": 5.75, "onset_above_band_gap_eV": 0.14, "onset_of_direct_absorption_at_10_per_μm_eV": 6.12, "direct_absorption_at_589_nm_per_μm": 0, "efficiency_of_an_ideal_solar_cell_0.5_μm_thick_by_direct_absorption_percent": 0.0}, "ground_state": {"method": "r²SCAN+rVV10", "program": "dft", "energy_above_hull_meV_per_atom": 0, "magnetic_order": "none"}, "notes_on_the_results": {"notes": ["Every transition is moved up by 0.64 eV, which makes the least direct gap 5.60 eV, as in HSE06. That is also its band gap.", "The transition across r²SCAN+rVV10's least direct gap, at Γ, is weak: its Kane energy 2|p|²/m is 0.19 eV, as a mean over polarisations (0.29 across c and 0.00 along c). That is summed over the 2 transitions within about 0.03 eV of the lowest. The first transition at that point whose mean Kane energy is 1 eV or more lies 0.16 eV higher.", "The polarisations' onsets lie close together: their spread, from where one reaches 1 per μm to where all do, is 0.05 eV.", "Up to 13 eV, the mean ε₂, smoothed by 0.1 eV, has peaks of 2.6 at 6.7 eV, 4.7 at 8.2 eV and 3.3 at 9.9 eV.", "Spin–orbit coupling, which is left out, narrows the least direct gap by 0.33 eV, and may move the onsets by as much."]}, "run_times": {"this_property": ["HSE06 single point with band energies (12 atoms, 25 k-points, bands at 4 k-points): 41 s on 16 vCPUs (Intel Xeon).", "r²SCAN+rVV10 single point with independent-particle optics (12 atoms, 49 k-points, 142 bands, k·p interpolation between the k-points): 1.7 min on 4 vCPUs (Intel Xeon).", "r²SCAN+rVV10 single point with independent-particle optics (12 atoms, 49 k-points, 1 k-point for the optics, 50 empty bands): 34 s on 4 vCPUs (Intel Xeon).", "Together these used 20 vCPU-minutes."]}}